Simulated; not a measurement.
{"formula": "MgRhTe", "space_group": "F-43m", "property": "plasma frequency and Fermi velocity", "method": {"name": "r²SCAN", "program": "The DFT code and BoltzTraP2 26.3.1", "known_error": "In our tests on 28 metals, its plasma frequencies missed the measured ones by 13% in the median and were mostly too high, most of all in the magnets Fe and FeSn, at 1.7 and 2.6 times the measured."}, "notes": ["BoltzTraP2 interpolated the bands from 120 irreducible k-points. The sums over the Fermi surface are at 300 K, without spin–orbit coupling. The plasma frequency is Drude's, unscreened. All electrons are taken to have one mean free path λ, which isn't calculated. Correlations that make electrons heavier are left out."], "values": {"plasma_frequency_eV": 5.15, "rms_fermi_velocity_1e5_m_per_s": 6.47, "resistivity_times_mean_free_path_1e-16_ohm_m2": 12.2}, "structure": {"cell": {"a": 6.218}, "sites": [["Mg", "4a", 0, 0, 0], ["Rh", "4c", 0.25, 0.25, 0.25], ["Te", "4b", 0.5, 0.5, 0.5]], "relaxed_in": "r²SCAN", "starting_structure": "a calculated one from the Alexandria database"}, "ground_state": {"method": "r²SCAN", "program": "dft", "energy_above_hull_meV_per_atom": 107, "magnetic_order": "none"}, "notes_on_the_results": {"notes": ["On their own k-mesh, these sums have 0.49 states per eV and atom at the Fermi level."]}, "run_times": {"this_property": ["r²SCAN single point with band energies, 3 runs (3 atoms, 9×9×9 k-mesh): from 7 s (bands at 56 k-points) to 16 s (bands at 320 k-points) on 4 vCPUs (AMD EPYC), summing to 31 s.", "BoltzTraP2, band interpolation and Boltzmann transport, 2 runs (3 atoms, 3 bands): 7 s (56 irreducible k-points) and 8 s (120 irreducible k-points) on 4 vCPUs (AMD EPYC).", "Together these used 3.1 vCPU-minutes."]}}